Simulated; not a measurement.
{"formula": "Sc4HfPt5", "space_group": "P4/mmm", "property": "orbital make-up of the electronic states", "method": {"name": "r²SCAN, with Löwdin's projections of the states", "program": "our DFT code", "known_error": "In our tests on 61 crystals, our DFT code and VASP agreed within 0.05 eV on a centre and 1 point on a share nine times in ten, but another choice of orbitals often changes a share by 10 to 60% of itself, and typically moves a centre by 0.1 eV, or by 0.3 for an early metal's d and 0.7 for a metal's p."}, "notes": ["Our DFT code projects the states on free atoms' orbitals, made orthogonal by Löwdin's method, and our own script averages over energy, so counts and shares are approximate.", "A shell's centre is the mean energy of the middle 80% of its filled states, over all its element's atoms, and its marks are the means around their 10% and 90% points. Its count includes its share of the bonds, so a formally empty shell has one too.", "Energies are from the Fermi level, and states are counted down to −12 eV, or −17 for Sc 3d and Hf 5d. A shell may have gaps between its marks, so its centre is a mean and needn't be a level. Weight in a distant band can pull a mark far out, and the centre too.", "Densities of states are of both spins, and are converged to about 5%, except beside narrow peaks and in dips. Those at the Fermi level are averaged over about 0.1 eV, so beside a steep edge they take in its tail.", "The rest of the states lies in shells that aren't named, such as most elements' outer s, or in no orbital, as between the atoms. Most metals' empty p shells aren't projected on, so their neighbours' counts and shares take in part of that weight.", "The d shell of Sc is wide enough to take in part of the neighbours' states, so its weight in the filled states and at the Fermi level can be too high.", "These states are calculated without spin–orbit coupling, which would split Hf 5d and Pt 5d."], "structure": {"cell": {"a": 3.292, "c": 16.521}, "sites": [["Sc", "2g", 0, 0, 0.2028], ["Sc", "2g", 0, 0, 0.4007], ["Hf", "1a", 0, 0, 0], ["Pt", "1d", 0.5, 0.5, 0.5], ["Pt", "2h", 0.5, 0.5, 0.0963], ["Pt", "2h", 0.5, 0.5, 0.3008]], "relaxed_in": "r²SCAN", "starting_structure": "a calculated one from the Alexandria database"}, "values": {"filled_shells": {"Sc 3d": {"electrons_per_atom": 1.8, "centre_eV": -3.04, "lower_mark_eV": -5.3, "upper_mark_eV": -0.4}, "Hf 5d": {"electrons_per_atom": 2.9, "centre_eV": -3.74, "lower_mark_eV": -6.0, "upper_mark_eV": -0.5}, "Pt 5d": {"electrons_per_atom": 9.0, "centre_eV": -3.92, "lower_mark_eV": -5.2, "upper_mark_eV": -2.3}}, "states_at_the_fermi_level_per_eV_per_atom": 0.65, "mean_states_per_eV_per_atom_in_ranges_from_the_fermi_level": {"−1.5 to 0 eV": 0.45, "−0.3 to 0 eV": 0.55, "0 to 0.3 eV": 0.72, "0 to 1.5 eV": 1.08}, "shares_at_the_fermi_level_percent": {"Sc 3d": 38, "Pt 5d": 21, "Hf 5d": 14, "the rest": 27}, "states_at_the_fermi_level_per_eV_per_atom_of_its_element": {"Sc 3d": 0.62, "Hf 5d": 0.89, "Pt 5d": 0.27}}, "ground_state": {"method": "r²SCAN", "program": "our DFT code", "energy_above_hull_meV_per_atom": 55, "magnetic_order": "none"}, "notes_on_the_results": {"notes": ["Within 1.5 eV of the Fermi level the density of states, per eV and atom and averaged over about 0.1 eV, is highest (1.63) at +1.20 eV. Within 1.5 eV of the Fermi level it is lowest (0.27) at −1.30 eV."]}, "run_times": {"this_property": ["Our DFT code, r²SCAN single point with density of states (10 atoms, 363 k-points, 1,600-point k-mesh for the density of states): 22 s on 16 vCPUs (AMD EPYC)."]}}